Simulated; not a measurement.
{"formula": "Pr2TiO5", "space_group": "Pnma", "property": "orbital make-up of the electronic states", "method": {"name": "r²SCAN, with Löwdin's projections of the states", "program": "our DFT code", "known_error": "In our tests on 61 crystals, our DFT code and VASP agreed within 0.05 eV on a centre and 1 point on a share nine times in ten, but another choice of orbitals often changes a share by 10 to 60% of itself, and typically moves a centre by 0.1 eV, or by 0.3 for an early metal's d and 0.7 for a metal's p."}, "notes": ["Our DFT code projects the states on free atoms' orbitals, made orthogonal by Löwdin's method, and our own script averages over energy, so counts and shares are approximate.", "A shell's centre is the mean energy of the middle 80% of its filled states, over all its element's atoms, and its marks are the means around their 10% and 90% points. Its count includes its share of the bonds, so a formally empty shell has one too.", "What a shell has below the lowest energy that is counted, as in the 2s bands of N, O and F, is left out, so its count can be short.", "Energies are from the valence-band top, and states are counted down to −12 eV. A shell may have gaps between its marks, so its centre is a mean and needn't be a level. Weight in a distant band can pull a mark far out, and the centre too.", "The shares of the highest filled and the lowest empty state are means over any states that are degenerate with them. Those within 0.3 eV can differ, since a flatter band nearby can outweigh that state.", "The rest of the states lies in shells that aren't named, such as most elements' outer s, or in no orbital, as between the atoms. Most metals' empty p shells aren't projected on, so their neighbours' counts and shares take in part of that weight.", "The d shell of Pr is wide enough to take in part of the neighbours' states, so its weight in the filled states can be too high.", "The remaining notes are on the crystal's structure and ground state.", "Pr is calculated as trivalent, with its 4f electrons held in the core, so their moment and levels are left out. Its PAW file is pslibrary's, regenerated with an added f projector that was set by agreement with VASP.", "Pr's filled 4f level can really lie above the anions' bands, and narrow the gap greatly.", "The gap in r²SCAN is usually too narrow, unless a real 4f level lies inside it."], "values": {"filled_shells": {"Pr 5d": {"electrons_per_atom": 1.2, "centre_eV": -2.23, "lower_mark_eV": -3.4, "upper_mark_eV": -0.8}, "Ti 3d": {"electrons_per_atom": 2.0, "centre_eV": -2.79, "lower_mark_eV": -3.5, "upper_mark_eV": -1.5}, "O 2p": {"electrons_per_atom": 4.9, "centre_eV": -1.76, "lower_mark_eV": -3.3, "upper_mark_eV": -0.4}}, "shares_within_0.3_eV_of_the_valence_band_top_percent": {"O 2p": 94, "Pr 5d": 3, "Ti 3d": 1, "the rest": 3}, "shares_within_0.3_eV_of_the_conduction_band_bottom_percent": {"Ti 3d": 83, "O 2p": 9, "Pr 5d": 6, "the rest": 1}, "shares_of_the_highest_filled_state_percent": {"O 2p": 95, "Pr 5d": 3, "the rest": 2}, "shares_of_the_lowest_empty_state_percent": {"Ti 3d": 85, "Pr 5d": 8, "O 2p": 6}}, "structure": {"cell": {"a": 10.866, "b": 3.878, "c": 11.531}, "sites": [["Pr", "4c", 0.1031, 0.25, 0.2186], ["Pr", "4c", 0.138, 0.25, 0.5562], ["Ti", "4c", 0.1852, 0.25, 0.8744], ["O", "4c", 0.0264, 0.25, 0.8392], ["O", "4c", 0.2229, 0.25, 0.0338], ["O", "4c", 0.2641, 0.25, 0.3772], ["O", "4c", 0.2695, 0.25, 0.7299], ["O", "4c", 0.4907, 0.25, 0.1036]], "relaxed_in": "r²SCAN", "starting_structure": "a calculated one from the Materials Project"}, "ground_state": {"method": "r²SCAN", "program": "our DFT code", "energy_above_hull_meV_per_atom": 0, "magnetic_order_without_4f_moments": "none"}, "run_times": {"this_property": ["Our DFT code, r²SCAN single point with density of states (32 atoms, 63 k-points, 350-point k-mesh for the density of states): 65 s on 16 vCPUs (AMD EPYC)."]}}